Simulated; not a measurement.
{"formula": "CuAl6(PO4)4(OH)8·4H2O", "space_group": "P-1", "property": "effective masses", "method": {"name": "r²SCAN without spin–orbit coupling or phonons, as the bare bands' conductivity masses, averaged over each edge's carriers at 300 K", "program": "The DFT code and BoltzTraP2 26.3.1"}, "notes": ["A carrier's mass is the harmonic mean over directions.", "The distance to the next band is the least at one k-point, among the states within 0.1 eV of the edge.", "A density-of-states mass is that of one band with both spins which would hold as many carriers.", "The moments are held in their order, which a real crystal may have lost at 300 K. Another order, even of nearly the same energy, can halve or double a heavy mass.", "Values are capped at 50 mₑ. A heavier mass is only rough, and the interpolation's noise can make it far too light.", "Coordinates of k are in the reciprocal axes of the conventional cell.", "The remaining notes are on the crystal's structure and ground state.", "r²SCAN can choose the wrong magnetic order, or give one to a crystal that really has none."], "caution": "Some of these results are doubtful; see the notes after them.", "structure": {"cell": {"a": 7.402, "b": 7.626, "c": 9.889, "alpha": 68.33, "beta": 69.67, "gamma": 65.17}, "sites": [["Cu", "1a", 0, 0, 0], ["Al", "2i", 0.2449, 0.5018, 0.2429], ["Al", "2i", 0.244, 0.8154, 0.7261], ["Al", "2i", 0.2866, 0.1748, 0.7516], ["H", "2i", 0.0132, 0.6577, 0.0832], ["H", "2i", 0.1298, 0.9347, 0.2602], ["H", "2i", 0.1747, 0.1642, 0.5438], ["H", "2i", 0.146, 0.1523, 0.1785], ["H", "2i", 0.3455, 0.8149, 0.9506], ["H", "2i", 0.3505, 0.8831, 0.4072], ["H", "2i", 0.4056, 0.084, 0.3317], ["H", "2i", 0.4298, 0.3006, 0.429], ["P", "2i", 0.1598, 0.6127, 0.5406], ["P", "2i", 0.3497, 0.3853, 0.9435], ["O", "2i", 0.012, 0.7207, 0.153], ["O", "2i", 0.062, 0.0689, 0.2027], ["O", "2i", 0.0657, 0.3649, 0.3869], ["O", "2i", 0.1983, 0.6561, 0.3703], ["O", "2i", 0.2148, 0.5896, 0.8664], ["O", "2i", 0.2141, 0.7716, 0.5651], ["O", "2i", 0.2348, 0.0752, 0.6279], ["O", "2i", 0.2645, 0.9142, 0.8769], ["O", "2i", 0.2713, 0.3558, 0.1137], ["O", "2i", 0.2993, 0.4027, 0.6045], ["O", "2i", 0.3293, 0.2202, 0.9045], ["O", "2i", 0.4238, 0.6322, 0.0982], ["O", "2i", 0.4251, 0.9567, 0.3155], ["O", "2i", 0.4648, 0.2918, 0.3268]], "relaxed_in": "r²SCAN", "starting_structure": "a measured one from the Crystallography Open Database"}, "values": {"electron_mass_mₑ": "over 50", "electron_masses_by_direction_mₑ": {"at 3° from [1−10]": "over 50", "at 15° from the normal to the ab plane": "over 50", "at 13° from [111]": "over 50"}, "electron_density_of_states_mass_mₑ": 14, "effective_density_of_conduction_states_at_300_K_per_cm3": 1.3e+21, "conduction_bottom_at": "zone-boundary point k = (0.5, 0, 0.5)", "distance_to_the_next_conduction_band_of_its_spin_eV": 3.96, "distance_to_the_conduction_bottom_of_the_other_spin_eV": 3.95, "hole_mass_mₑ": "over 50", "hole_masses_by_direction_mₑ": {"at 7° from c": "over 50", "at 9° from [1−10]": "over 50", "at 22° from [11−1]": "over 50"}, "hole_density_of_states_mass_mₑ": 15, "effective_density_of_valence_states_at_300_K_per_cm3": 1.5e+21, "valence_top_at": "zone-boundary point k = (0.5, 0, 0)", "distance_to_the_next_valence_band_of_its_spin_eV": 0.15, "distance_to_the_valence_top_of_the_other_spin_eV": 0.09}, "ground_state": {"method": "r²SCAN", "program": "dft", "energy_above_hull_meV_per_atom": 0, "magnetic_order": "ferromagnetic", "kind_of_order_is_decided_in_this_method": false}, "notes_on_the_results": {"notes": ["The conduction band comes within 0.02 eV of its bottom at a point near k = (0.4, −0.13, 0.16) too.", "Electrons, whose edge lies at the zone-boundary point k = (0.5, 0, 0.5): 54 mₑ at 3° from [1−10], 210 at 15° from the normal to the ab plane and 2200 at 13° from [111], with a harmonic mean of 130. Their band comes within 0.02 eV of that edge at a point near k = (0.4, −0.13, 0.16), where the gap counts as direct. Their density-of-states mass, that of one band with both spins which would hold as many carriers as all their valleys do, is 14.1 mₑ. At the edge's own wavevector, the next band of its spin lies 5.46 eV higher. Among the states within 0.1 eV of the edge, that vertical distance falls to about 3.96 eV. The other spin's edge lies about 3.95 eV higher.", "The valence band comes within 0.02 eV of its top at a point near k = (0.4, −0.13, 0.16) too.", "Holes, whose edge lies at the zone-boundary point k = (0.5, 0, 0): 170 mₑ at 7° from c, 320 at 9° from [1−10] and 570 at 22° from [11−1], with a harmonic mean of 280. Their band comes within 0.02 eV of that edge at a point near k = (0.4, −0.13, 0.16), where the gap counts as direct. Their density-of-states mass, that of one band with both spins which would hold as many carriers as all their valleys do, is 15.1 mₑ. At the edge's own wavevector, the next band of its spin lies 0.37 eV lower. Among the states within 0.1 eV of the edge, that vertical distance falls to about 0.15 eV. The other spin's edge lies about 0.09 eV lower.", "HSE06 puts the conduction bottom at zone-boundary point k = (0.5, 0, 0), so the electrons' masses may differ from these.", "HSE06 puts the valence top at zone-boundary point k = (0.5, 0.5, 0.5), so the holes' masses may differ from these.", "The gap of these bands, 1.97 eV, is well under HSE06's, 4.19, but HSE06 can overstate the gaps of such compounds, so either may be the nearer.", "The remaining notes are on the crystal's structure and ground state.", "Learned potentials relaxed some other structures of this formula and put them higher, and DFT didn't calculate them, so one may still be lower.", "The magnetic order is undecided, since the lowest states are too close to rank with confidence. The spins lie 7.4 Å or more apart and hardly couple, so they would be paramagnetic at all but the lowest temperatures.", "Without a U, the gap in r²SCAN of a compound with moments on an open d shell can be several times too narrow."], "on_the_method": {"known_error": "We have no test on magnets or on bands as narrow as its electrons' and holes', whose masses depend strongly on the functional, and whose real carriers often hop as small polarons."}}, "run_times": {"this_property": ["r²SCAN single point with band energies, 5 runs (55 atoms, 96 k-points, spin-polarised): from 35 s (bands at 2 k-points) to 2.1 min (bands at 320 k-points) on 16 vCPUs (AMD EPYC), summing to 6.8 min.", "BoltzTraP2, band interpolation and Boltzmann transport (55 atoms, 9 bands, 89 irreducible k-points): 5 s on 4 vCPUs (AMD EPYC).", "Together these used 1.8 vCPU-hours."]}}